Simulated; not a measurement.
{"step": "HCHO* → CH2* + O*", "covered_by": "Cl*, 8 in the cell, or 7.8 a nm²", "face": "Ir(111)", "about": "Part of a network of reactions for the thermal atomic layer deposition of Ir on itself. The slab was cut from the crystal at rev-vdW-DF2's lattice (a = 3.859 Å), and is 11.1 Å thick, with its lowest 67% of atoms held. In rev-vdW-DF2's tests of this slab with Cl, CO and an adatom, a finer k-mesh than the energies' moved an energy of adsorption by up to 0.02 eV (1.0%), a wider cell (where the site was the same) by 0.05 eV (2.3%), and more held layers by 0.06 eV (2.9%), where the percentages are of those energies' mean size.", "method": "Plane-wave PAW DFT in our DFT code. rev-vdW-DF2 made the structures and vibrations, from starts that learned potentials proposed, and r²SCAN+rVV10, optB88-vdW and RPBE are single points on those structures. optB88-vdW is close kin to rev-vdW-DF2, so their agreement shows little. RPBE has no dispersion, so it binds large fragments too weakly, to the slab and to each other. A star marks what is adsorbed. Energies are electronic, with no zero-point energy unless they say so. PET-MAD ran with D3 dispersion. The slab is Ir96, with its lowest 64 atoms held, in a cell of 1.03 nm² by 27.5 Å, with a dipole correction. Its k-mesh is 2×2 shifted for structures and 3×3 shifted for energies, which are extrapolated from a Gaussian smearing of 0.2 eV. Each energy had a search for lower electronic states. rev-vdW-DF2's also tested for a magnet, and the other methods have spin only where it found one. In a bond or a structure the slab's atoms are marked (s) and the layer's (l), and z is from the slab's highest atom under the layer alone. Atoms count as bonded within 1.22 times the sum of their covalent radii plus 0.1 Å, and hollows of different stacking aren't told apart. Wavenumbers are with the slab held still, so by the reduced mass the stretch of a bond to one of its atoms is too low, by up to about half where that atom is much the lighter. The layer is held still too, so the stretch of a heavy atom's bond to one of its light atoms can be several times too low. The layer's copies are spectators, and whatever the equation names is added to them. Every structure has that same count, which stay whole on the slab but are arranged anew, and its energy is taken against the layer alone, as its own search arranged it, which needn't be the lowest way. What is added can squeeze the spectators into the rest of a small cell, which can cost more than on a wide face at this coverage. Only a metal atom that is added, bare or in a complex, may bond to spectators, and not if one of its ligands is their like. Any other bond to one counts as another species, and so as another step. Whether such a layer would form, or last at a process's temperature, isn't tested here. Each reactant and product is at its lowest found, in a cell of its own with the whole layer.", "the_layer_alone_in_rev-vdW-DF2": {"copies_by_their_bonds": {"Cl to 1 Ir": 4, "Cl to 3 Ir": 4}}, "search": "The learned potential PET-MAD began 18 scans and 40 guesses with the bonds half made, tried tops in 112 further arrangements of the spectators, and refined the lowest. DFT tried 3 of its lowest paths, and a lower one may exist. Moves between sites, of the spectators too, are taken to be faster than the step.", "known_errors": ["Against 15 barriers of small molecules on Ru, Rh, Ir and NiAl, derived from measurements (three are those of functionals that match molecular beams, one of them RPBE), the mean absolute error was 0.41 eV (46% of the mean size) in rev-vdW-DF2, 0.50 (55%) in r²SCAN+rVV10, 0.35 (39%) in optB88-vdW and 0.16 (18%) in RPBE. On average rev-vdW-DF2 put the 7 from the gas 0.56 eV (77%) too low, the 5 splittings on the surface 0.29 eV (31%) too low and the 3 recombinations 0.28 eV (22%) too high. In rev-vdW-DF2, 29 differences between them of over 0.2 eV (0.87 on average) were 58% off, and 86% had the right sign. So rev-vdW-DF2 missed our pass mark (0.2 eV and 25%, with differences under 50% off and 85% right in sign). RPBE met it. Trends between faces are barely tested. No measured case had a halogen, a precursor or a large ligand, or was on Mo or a silicide.", "That check is of clean faces. Among spectators only two values were checked, water's binding among O on Ru and CO's barrier to burning among O on Rh (with 0.44 of a layer, against the measured 0.5), and the mean absolute error was 0.18 eV (20% of the mean size) in rev-vdW-DF2, 0.33 (37%) in r²SCAN+rVV10, 0.18 (21%) in optB88-vdW and 0.27 (30%) in RPBE. These are too few for a pass.", "A lower arrangement may exist. A fragment that is no step's reactant has seldom had such a start.", "Of 161 random states and tops on covered faces, a search twice as long from another seed found one lower by over 0.1 eV for 29 (18%), by 1.12 eV at most, and only a higher one for 25. It found one for 1 of the 2 that had none.", "In 14 random cases with no spin in the narrower cells, VASP's r²SCAN+rVV10 gave the saddles' heights over their two ends within 0.008 eV of this program's on average (1.0% of their mean size), and 0.04 eV at worst."], "outcome": "The top is a saddle that was converged on DFT's forces, with a negative curvature along its mode. DFT relaxations from its two sides gave the structures before and after it. Those could stop at 0.05 eV/Å, so either may be a shelf and no true minimum.", "top_above_the_reactants_eV": {"covered": {"rev-vdW-DF2": 2.13, "r²SCAN+rVV10": 2.36, "optB88-vdW": 2.21, "RPBE": 2.47, "range": "0.34 eV, 15% of their mean size (0.23 eV without RPBE)"}, "clean": {"rev-vdW-DF2": 0.98, "r²SCAN+rVV10": 1.03, "optB88-vdW": 0.95, "RPBE": 0.98}}, "top_above_the_free_molecule_eV": {"covered": {"rev-vdW-DF2": 1.77, "r²SCAN+rVV10": 1.82, "optB88-vdW": 1.82, "RPBE": 3.08, "range": "1.31 eV, 62% of their mean size (0.05 eV without RPBE)", "signs": "agree"}, "clean": {"rev-vdW-DF2": -0.09, "r²SCAN+rVV10": -0.3, "optB88-vdW": -0.08, "RPBE": 0.71}}, "top_above_the_products_eV": {"covered": {"rev-vdW-DF2": 1.36, "r²SCAN+rVV10": 1.62, "optB88-vdW": 1.4, "RPBE": 1.48, "range": "0.26 eV, 18% of their mean size (0.26 eV without RPBE)"}, "clean": {"rev-vdW-DF2": 1.15, "r²SCAN+rVV10": 1.25, "optB88-vdW": 1.1, "RPBE": 1.12}}, "reaction_energy_eV": {"covered": {"rev-vdW-DF2": 0.76, "r²SCAN+rVV10": 0.74, "optB88-vdW": 0.82, "RPBE": 1.0, "range": "0.26 eV, 31% of their mean size (0.08 eV without RPBE)", "signs": "agree"}, "clean": {"rev-vdW-DF2": -0.17, "r²SCAN+rVV10": -0.21, "optB88-vdW": -0.15, "RPBE": -0.14}}, "rise_of_the_top_from_the_clean_face_eV": {"rev-vdW-DF2": 1.87, "r²SCAN+rVV10": 2.12, "optB88-vdW": 1.9, "RPBE": 2.36, "range": "0.49 eV, 24% of their mean size (0.25 eV without RPBE)", "signs": "agree"}, "rates": {"about": "By transition-state theory, at kT/h over the highest in free energy of the top and the two sides, with no tunnelling, diffusion or count of equivalent paths. Where two fragments meet, a constant is per site, and is to be multiplied by both coverages. The adsorbate's atoms vibrate harmonically on a rigid slab, with imaginary modes and those under 50 cm⁻¹ raised to that, which understates the entropy of what is loosely bound. They leave out the layer's own vibrations and the entropy of its arrangements.", "°C": [200, 300, 400], "forward": {"rev-vdW-DF2_zero_point_change_to_the_top_eV": -0.09, "rev-vdW-DF2_prefactor_over_the_top_at_300_°C_per_s": "3.4e+12", "log10_rate_constant_per_s": {"rev-vdW-DF2": [-9.2, -5.4, -2.7], "r²SCAN+rVV10": [-11.7, -7.5, -4.4], "optB88-vdW": [-10.1, -6.1, -3.3], "RPBE": [-12.9, -8.4, -5.3], "range": [3.7, 3.0, 2.6], "range_without_RPBE": [2.5, 2.1, 1.7]}}, "backward": {"rev-vdW-DF2_zero_point_change_to_the_top_eV": -0.04, "rev-vdW-DF2_prefactor_over_the_top_at_300_°C_per_s": "1.4e+13", "log10_rate_constant_per_s": {"rev-vdW-DF2": [-1.0, 1.5, 3.3], "r²SCAN+rVV10": [-3.8, -0.8, 1.4], "optB88-vdW": [-1.4, 1.2, 3.0], "RPBE": [-2.2, 0.5, 2.5], "range": [2.8, 2.3, 1.9], "range_without_RPBE": [2.8, 2.3, 1.9]}}, "from_the_gas": {"about": "Of an ideal gas that is trapped at every collision, and then either leaves or takes this step, on 15 sites a nm². It assumes a free way to where the path begins, which may be a ready hole in the layer, so the real chance may be orders of magnitude lower.", "collisions_per_site_and_s_at_10_Pa": [15000.0, 13000.0, 12000.0], "log10_chance_per_collision_if_the_way_in_is_free": {"rev-vdW-DF2": [-23.6, -20.2, -17.8], "r²SCAN+rVV10": [-24.1, -20.6, -18.1], "optB88-vdW": [-24.1, -20.6, -18.1], "RPBE": [-37.5, -31.7, -27.5], "range": [13.9, 11.5, 9.7], "range_without_RPBE": [0.5, 0.4, 0.3]}}}, "in_rev-vdW-DF2": {"apart": {"HCHO*": "O to 1 Ir", "CH2*": "C to 2 Ir", "O*": "O to 3 Ir"}, "along_the_path": {"before": {"eV_against_the_top_on_the_structures_mesh": -1.07, "parting_C1–O4_Å": 1.42, "bonded": "C to 1 Ir; O to 2 Ir"}, "top": {"eV_against_the_top_on_the_structures_mesh": 0.0, "parting_C1–O4_Å": 2.21, "bonded": "C to 1 Ir; O to 2 Ir"}, "after": {"eV_against_the_top_on_the_structures_mesh": -0.3, "parting_C1–O4_Å": 2.93, "bonded": "C to 1 Ir; O to 3 Ir"}}, "at_the_top": {"bonds_to_the_slab_Å": {"C1–Ir(s)": [1.93], "O4–Ir(s)": [2.04, 2.04]}, "own_bonds_Å": {"C1–H2": 1.1, "C1–H3": 1.1}, "bader_charge_e": -0.65, "bader_charges_e": {"C1": -0.09, "H2": 0.09, "H3": 0.09, "O4": -0.73}, "work_function_eV": {"the_layer_alone": 6.01, "with_it": 5.79}, "wavenumbers_cm-1": "338i 223 225 317 507 514 641 777 931 1357 2991 3092", "to_the_nearest_spectators_Å": ["H2–Cl(l) 2.61", "H3–Cl(l) 2.62", "O4–Cl(l) 3.38"], "structure_Å": "C1 0.00 0.00 1.91; H2 -0.56 -0.74 2.49; H3 0.36 0.86 2.49; O4 -1.86 1.07 1.41; Ir(s) 0.49 -0.29 0.07; Ir(s) -2.21 -0.30 -0.05; Ir(s) -0.85 2.05 -0.05; Cl(l) 0.23 -3.17 2.00; Cl(l) 2.89 1.36 1.98; Cl(l) -2.12 4.32 2.31"}}, "notes": ["In RPBE the reactant lies above the free molecule at this structure, so barriers and rates from that state mean little there."], "doubts": ["Some of these results are doubtful; see the notes after them."], "notes_on_the_results": {"doubts": ["In rev-vdW-DF2 1 of 5 starts of HCHO* didn't stay as they were. The lowest of those bonded to a spectator, or changed or pushed off one, 0.03 eV below the given state, which may be short-lived.", "In rev-vdW-DF2 1 of 3 starts of HCHO* on the clean face didn't stay as they were. The lowest of those became HCO* + H*, 0.55 eV below the given state, which may be short-lived.", "In rev-vdW-DF2 1 of 2 starts of CH2* on the clean face didn't stay as they were. The lowest of those became CH* + H*, 0.62 eV below the given state, which may be short-lived."]}, "run_times": ["a search for a fragment's layers with the learned potential PET-MAD (112 atoms): 2,053 s on 16 vCPUs (AMD EPYC).", "anneals by molecular dynamics, and relaxations with a learned potential, and not DFT (104 atoms): 101 s on one shared H100.", "relaxations with a learned potential, and not DFT (104 atoms): 1 s on one shared H100.", "rev-vdW-DF2 relaxation of a slab in our DFT code, 5 runs (104 atoms): 65 to 387 s each on 16 vCPUs (AMD EPYC, Intel Xeon).", "rev-vdW-DF2 single point on a slab in our DFT code, with a search for lower electronic states, 3 runs (104 to 108 atoms): 75 to 596 s each on 16 vCPUs (AMD EPYC, Intel Xeon).", "a search for a fragment's poses with the learned potential PET-MAD (100 atoms): 155 s on 16 vCPUs (AMD EPYC).", "a search for a step's saddles with the learned potential PET-MAD, 2 runs (100 to 108 atoms): 662 to 2,328 s each on 16 vCPUs (AMD EPYC).", "a search for a fragment's poses among spectators with the learned potential PET-MAD (108 atoms): 569 s on 16 vCPUs (Intel Xeon).", "rev-vdW-DF2 search for a saddle and its ends in our DFT code, with the learned potential PET-MAD choosing the steps (108 atoms): 1,846 s on 16 vCPUs (AMD EPYC).", "r²SCAN+rVV10 single point on a slab in our DFT code, with a search for lower electronic states, 2 runs (104 to 108 atoms): 242 to 317 s each on 16 vCPUs (AMD EPYC).", "optB88-vdW single point on a slab in our DFT code, with a search for lower electronic states, 2 runs (104 to 108 atoms): 56 to 74 s each on 16 vCPUs (AMD EPYC).", "RPBE single point on a slab in our DFT code, with a search for lower electronic states, 2 runs (104 to 108 atoms): 60 to 85 s each on 16 vCPUs (AMD EPYC).", "rev-vdW-DF2 force constants of an adsorbate by finite differences in our DFT code (108 atoms): 1,384 s on 16 vCPUs (Intel Xeon)."]}